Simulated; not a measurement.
{"material": "amorphous SiO₂/largely crystalline HfO₂ with an oxide layer of 75% Lu and 25% V", "family": "dipole layers between amorphous silica and largely crystalline hafnia", "design": {"dopant": "Lu", "codopant": "V", "share": 25}, "added_cations_1e14_per_cm2": {"Lu": 5.44, "V": 1.81}, "method": "Learned potentials made this structure. NEP89 quenched the two films, and PET-MAD relaxed them, and then, with every mass set to 25 u, melted the middle of the stack at 5000 K, held it at 3200 K for 4.5 ps, cooled it to 1400 K in 9 ps and then to 100 K, and relaxed it. r²SCAN at 500 eV (PAW, Γ point, dipole correction) then relaxed it for up to 12 steps, towards 0.12 eV/Å. Atoms tagged 0 stayed where the potentials put them, and those tagged 2 moved as one body. The undoped stacks' and crystalline oxides' values were calculated beforehand in the DFT code, with the same PAW files. A threshold shift is the vacuum step of a blank, which is the same stack with a layer of HfO₂, less this stack's.", "check_against_measurements": "This method missed its check: for six elements, differences between mean shifts were 0.32 V off, where 0.25 was allowed and predicting no change gives 0.44. That supports a large change's direction, and not its size. The other quantities are unchecked. No measured shift was compared for Lu. No measured shift was compared for V.", "limits": "There is no silicon channel, gate metal or fixed charge, and the layer was put at the interface by hand. The potentials have no explicit long-range electrostatics. PET-MAD's energies favour large dipoles more than r²SCAN's do, so it probably exaggerates differences between layers. The slab's free faces can set its gap. The melt's height is fixed by an assumed volume for each oxide, which the added thickness mostly repeats.", "note": "This is one small glass. Its step scatters from glass to glass by 0.6 to 1.2 V, depending on the layer, so only the mean of many is a prediction. A state's shares are as the DFT code divides it among the atoms, and another division would give other shares.", "zero_of_the_shifts": "The blank only adds HfO₂ to HfO₂, which should shift nothing, yet its vacuum step lies 0.26 ± 0.05 V from that of the stack with no layer, for an unknown cause. So the zero of these shifts is unsure by about that much, and those from the blank were mostly more negative than the measured ones. This layer's mean shift is negative from the blank and positive from the stack with no layer, so the calculation doesn't show which way it moves a threshold.", "threshold_shift_of_all_cells_V": {"mean": -0.107, "standard_error": 0.081, "cells": 127, "mean_from_the_stack_with_no_layer": 0.166}, "r2SCAN": {"vacuum_step_hafnia_less_silica_eV": -1.453, "slab_gap_eV": 1.819, "highest_filled_state_shares": {"O": 0.94, "Si": 0.04, "Hf": 0.0, "Lu": 0.02, "V": 0.0}, "lowest_empty_state_shares": {"O": 0.28, "Si": 0.01, "Hf": 0.02, "Lu": 0.01, "V": 0.69}, "threshold_shift_V": -0.191, "largest_force_left_eV_per_angstrom": 0.058, "dopants": {"Lu": {"effective_coordination_number": 5.27, "oxygen_bond_angstrom": 2.22, "share_of_its_oxygens_on_Si": 0.28, "share_of_its_oxygens_on_Hf": 0.68}, "V": {"effective_coordination_number": 3.89, "oxygen_bond_angstrom": 1.71, "share_of_its_oxygens_on_Si": 0.12, "share_of_its_oxygens_on_Hf": 0.75}}, "Si_O_Si_bridges": 45, "oxygens_on_one_Si": 7, "O_O_bonds": 0}, "structure_from_the_learned_potentials": {"cell_angstrom": [10.5, 10.5, 29.0], "elements": "O Si Si O O Si Si O O Si O O Si O O O O O Si O O O O O O O O O Si O O Si O O O Si Si O O O Si O O O Si O O Si O O Si Si Si O Si O O O O Si O O Si Si Si O Si Si O O O O O O Hf O Hf Hf O O O O Hf Hf O Hf O O O O O O Hf Hf O O Hf Hf O O Hf O O Hf Hf O O O O Hf Hf O O Hf O O Hf O O O O O Hf O O Hf O Hf O Hf O O O O Hf O O O Hf O O O O Hf O O O O Lu O O O V Lu Lu O O Lu V O Lu O O O Lu O", "tags": "0111010000010110100011110101010100000000111101111010001110010101110110011122112221212211122212112211221222211112112111221212121112222212112211211111111111111111111111", "positions_angstrom": [[0.079, 10.281, 7.611], [8.783, 3.441, 11.331], [7.059, 5.71, 10.449], [1.027, 3.71, 9.764], [1.404, 2.57, 7.408], [6.848, 3.178, 9.061], [5.028, 10.358, 6.976], [2.867, 2.865, 5.297], [10.083, 4.404, 7.631], [9.795, 4.608, 6.02], [2.537, 8.238, 8.38], [8.228, 2.878, 9.875], [1.362, 2.436, 5.786], [0.325, 9.463, 12.062], [4.463, 0.368, 11.023], [9.0, 10.304, 5.452], [8.751, 8.105, 11.524], [5.268, 10.115, 8.555], [1.043, 3.939, 8.207], [8.203, 4.44, 5.668], [8.763, 9.093, 9.041], [7.282, 7.107, 9.681], [1.402, 1.308, 11.483], [1.219, 9.665, 9.708], [4.459, 1.349, 6.672], [0.039, 6.89, 12.943], [0.972, 0.906, 5.396], [4.487, 8.224, 10.394], [0.024, 10.211, 5.974], [4.033, 5.135, 17.636], [4.045, 9.175, 6.443], [4.478, 2.053, 10.819], [6.815, 3.069, 7.452], [0.403, 8.743, 5.453], [2.076, 5.134, 7.812], [9.358, 0.05, 8.664], [3.682, 5.298, 8.034], [0.218, 3.483, 5.259], [10.279, 6.094, 5.57], [7.656, 1.917, 5.333], [4.306, 6.662, 10.839], [0.629, 0.27, 16.441], [8.317, 5.091, 11.264], [3.096, 2.734, 10.443], [0.621, 7.326, 6.193], [3.916, 5.668, 9.605], [4.805, 2.548, 12.358], [5.172, 9.674, 10.119], [6.702, 9.53, 10.653], [2.228, 7.192, 5.982], [10.354, 7.931, 11.718], [4.264, 2.882, 6.143], [7.805, 0.562, 6.197], [8.265, 0.832, 7.742], [0.588, 0.076, 10.885], [5.651, 2.312, 9.736], [6.541, 4.742, 9.29], [6.435, 10.212, 6.193], [4.238, 3.925, 7.401], [10.287, 6.73, 14.524], [4.31, 6.599, 7.281], [0.579, 7.349, 10.368], [3.308, 7.849, 6.991], [1.486, 2.979, 11.181], [1.053, 8.17, 9.015], [9.783, 0.705, 10.08], [7.058, 3.302, 5.881], [7.867, 8.492, 10.236], [3.426, 6.39, 12.125], [5.545, 3.432, 5.264], [0.199, 7.421, 7.777], [7.937, 2.941, 12.6], [9.609, 2.227, 17.931], [5.823, 9.401, 17.494], [4.166, 3.734, 22.215], [0.284, 3.737, 23.69], [6.382, 0.473, 16.434], [1.631, 3.611, 14.533], [5.582, 5.489, 21.732], [3.052, 5.484, 21.927], [2.726, 0.233, 23.738], [4.49, 7.342, 20.008], [6.83, 1.983, 23.316], [0.079, 5.436, 19.571], [8.303, 5.484, 21.928], [6.831, 8.982, 23.316], [10.333, 3.28, 11.718], [4.197, 3.717, 20.033], [5.511, 9.81, 14.79], [7.975, 7.232, 23.739], [5.535, 3.737, 23.687], [5.579, 1.987, 21.73], [2.712, 3.786, 18.592], [1.581, 8.982, 23.317], [3.49, 10.138, 16.637], [4.13, 2.369, 17.789], [1.581, 5.483, 23.318], [4.167, 7.234, 22.217], [5.289, 1.834, 15.358], [3.4, 4.706, 14.999], [1.58, 1.983, 23.316], [0.285, 0.237, 23.689], [4.509, 0.266, 19.996], [9.418, 3.734, 22.216], [9.417, 7.236, 22.216], [0.284, 7.238, 23.692], [0.33, 1.988, 21.732], [1.319, 3.781, 19.968], [9.778, 0.2, 20.032], [8.741, 8.988, 19.595], [2.61, 6.081, 16.479], [3.053, 8.983, 21.928], [6.033, 4.679, 14.364], [5.413, 2.061, 19.547], [7.976, 0.233, 23.738], [9.387, 3.699, 20.017], [9.48, 1.767, 16.013], [1.851, 3.399, 16.692], [2.725, 7.231, 23.74], [3.052, 1.986, 21.926], [3.971, 7.382, 15.835], [8.302, 8.984, 21.927], [5.53, 9.03, 19.471], [2.727, 3.733, 23.741], [9.668, 7.206, 20.105], [9.416, 0.235, 22.214], [7.128, 7.507, 19.037], [8.029, 3.607, 18.244], [9.25, 5.321, 18.015], [4.166, 0.235, 22.215], [5.534, 0.238, 23.688], [0.332, 5.488, 21.733], [8.303, 1.985, 21.926], [5.534, 7.237, 23.691], [2.568, 1.384, 16.786], [0.331, 8.987, 21.732], [7.182, 10.116, 19.765], [8.224, 0.293, 15.79], [6.831, 5.483, 23.317], [5.581, 8.987, 21.733], [1.627, 5.676, 18.275], [6.722, 3.68, 19.726], [7.977, 3.733, 23.74], [0.187, 2.001, 19.664], [6.7, 1.826, 17.974], [1.841, 1.622, 18.665], [1.001, 5.802, 15.127], [5.758, 5.975, 11.434], [5.28, 3.894, 16.161], [6.691, 5.085, 17.463], [10.307, 8.309, 15.071], [1.53, 8.081, 16.979], [0.257, 9.03, 16.56], [5.59, 5.594, 19.465], [4.283, 0.948, 13.697], [2.562, 1.807, 14.74], [10.22, 3.031, 14.671], [7.992, 6.744, 17.175], [4.052, 9.062, 15.396], [9.39, 8.648, 17.628], [8.053, 4.206, 14.215], [7.955, 3.136, 16.086], [2.146, 3.714, 12.593], [8.852, 6.17, 15.024], [4.367, 4.695, 12.98], [3.104, 9.469, 14.123]]}, "structure_after_r2SCAN": {"cell_angstrom": [10.5, 10.5, 29.0], "elements": "O Si Si O O Si Si O O Si O O Si O O O O O Si O O O O O O O O O Si O O Si O O O Si Si O O O Si O O O Si O O Si O O Si Si Si O Si O O O O Si O O Si Si Si O Si Si O O O O O O Hf O Hf Hf O O O O Hf Hf O Hf O O O O O O Hf Hf O O Hf Hf O O Hf O O Hf Hf O O O O Hf Hf O O Hf O O Hf O O O O O Hf O O Hf O Hf O Hf O O O O Hf O O O Hf O O O O Hf O O O O Lu O O O V Lu Lu O O Lu V O Lu O O O Lu O", "tags": "0111010000010110100011110101010100000000111101111010001110010101110110011122112221212211122212112211221222211112112111221212121112222212112211211111111111111111111111", "positions_angstrom": [[0.079, 10.281, 7.611], [8.718, 3.296, 11.278], [7.022, 5.663, 10.486], [0.967, 3.734, 9.764], [1.404, 2.57, 7.408], [6.81, 3.146, 9.045], [5.028, 10.358, 6.976], [2.867, 2.865, 5.297], [10.083, 4.404, 7.631], [9.795, 4.608, 6.02], [2.537, 8.238, 8.38], [8.213, 2.823, 9.791], [1.362, 2.436, 5.786], [0.313, 9.38, 12.056], [4.414, 0.32, 10.979], [9.0, 10.304, 5.452], [8.736, 8.082, 11.502], [5.268, 10.115, 8.555], [1.043, 3.939, 8.207], [8.203, 4.44, 5.668], [8.742, 9.089, 9.025], [7.324, 7.03, 9.683], [1.406, 1.231, 11.501], [1.204, 9.631, 9.706], [4.459, 1.349, 6.672], [-0.028, 6.717, 12.81], [0.972, 0.906, 5.396], [4.459, 8.204, 10.356], [0.024, 10.211, 5.974], [3.777, 4.898, 17.461], [4.045, 9.175, 6.443], [4.406, 2.004, 10.714], [6.815, 3.069, 7.452], [0.403, 8.743, 5.453], [2.076, 5.134, 7.812], [9.358, 0.05, 8.664], [3.682, 5.298, 8.034], [0.218, 3.483, 5.259], [10.279, 6.094, 5.57], [7.656, 1.917, 5.333], [4.278, 6.659, 10.828], [0.341, 0.044, 16.221], [8.22, 4.955, 11.34], [3.004, 2.617, 10.287], [0.621, 7.326, 6.193], [3.908, 5.64, 9.609], [4.658, 2.506, 12.249], [5.163, 9.636, 10.096], [6.682, 9.471, 10.64], [2.228, 7.192, 5.982], [10.334, 7.858, 11.674], [4.264, 2.882, 6.143], [7.805, 0.562, 6.197], [8.265, 0.832, 7.742], [0.571, 0.008, 10.898], [5.612, 2.252, 9.675], [6.483, 4.689, 9.341], [6.435, 10.212, 6.193], [4.238, 3.925, 7.401], [10.096, 6.541, 14.36], [4.31, 6.599, 7.281], [0.567, 7.303, 10.328], [3.308, 7.849, 6.991], [1.427, 2.899, 11.104], [1.055, 8.146, 9.006], [9.784, 0.673, 10.097], [7.058, 3.302, 5.881], [7.859, 8.451, 10.209], [3.354, 6.411, 12.085], [5.545, 3.432, 5.264], [0.199, 7.421, 7.777], [7.827, 2.694, 12.464], [9.305, 1.936, 17.668], [5.51, 9.169, 17.218], [3.86, 3.446, 21.949], [-0.022, 3.449, 23.424], [6.071, 0.218, 16.135], [1.364, 3.419, 14.368], [5.276, 5.201, 21.466], [2.746, 5.196, 21.661], [2.42, -0.056, 23.472], [4.182, 7.07, 19.745], [6.524, 1.695, 23.05], [-0.222, 5.167, 19.321], [7.997, 5.196, 21.662], [6.525, 8.694, 23.05], [10.266, 3.134, 11.671], [3.9, 3.419, 19.795], [5.206, 9.607, 14.468], [7.669, 6.944, 23.473], [5.229, 3.449, 23.422], [5.273, 1.699, 21.464], [2.417, 3.528, 18.379], [1.275, 8.693, 23.051], [3.186, 9.9, 16.29], [3.841, 2.112, 17.55], [1.274, 5.195, 23.052], [3.861, 6.946, 21.951], [4.96, 1.611, 15.118], [3.16, 4.499, 14.87], [1.274, 1.695, 23.05], [-0.021, -0.052, 23.423], [4.189, -0.013, 19.726], [9.112, 3.446, 21.95], [9.111, 6.947, 21.95], [-0.022, 6.95, 23.426], [0.024, 1.7, 21.466], [0.995, 3.499, 19.713], [9.459, -0.074, 19.769], [8.414, 8.724, 19.367], [2.374, 5.877, 16.321], [2.747, 8.695, 21.662], [5.815, 4.521, 14.237], [5.124, 1.766, 19.281], [7.67, -0.056, 23.472], [9.08, 3.413, 19.754], [9.173, 1.514, 15.749], [1.58, 3.17, 16.47], [2.419, 6.942, 23.474], [2.746, 1.697, 21.66], [3.651, 7.186, 15.549], [7.996, 8.696, 21.662], [5.212, 8.763, 19.19], [2.42, 3.445, 23.475], [9.335, 6.916, 19.842], [9.11, -0.054, 21.948], [6.811, 7.255, 18.775], [7.744, 3.326, 18.004], [8.973, 5.046, 17.759], [3.86, -0.054, 21.949], [5.228, -0.05, 23.422], [0.026, 5.2, 21.467], [7.997, 1.697, 21.66], [5.228, 6.949, 23.425], [2.294, 1.153, 16.536], [0.025, 8.699, 21.466], [6.854, 9.859, 19.524], [7.916, 0.048, 15.504], [6.525, 5.195, 23.051], [5.275, 8.699, 21.467], [1.355, 5.428, 18.084], [6.423, 3.388, 19.468], [7.67, 3.445, 23.474], [-0.116, 1.717, 19.396], [6.395, 1.555, 17.691], [1.542, 1.369, 18.404], [0.762, 5.594, 15.004], [5.721, 5.994, 11.438], [5.02, 3.637, 15.973], [6.422, 4.833, 17.244], [10.096, 8.112, 14.895], [1.263, 7.887, 16.861], [-0.008, 8.816, 16.404], [5.295, 5.326, 19.203], [3.958, 0.79, 13.417], [2.24, 1.599, 14.501], [9.963, 2.856, 14.512], [7.716, 6.481, 16.94], [3.737, 8.848, 15.031], [9.093, 8.406, 17.403], [7.826, 4.034, 14.032], [7.661, 2.89, 15.852], [2.072, 3.661, 12.471], [8.645, 5.981, 14.805], [4.141, 4.618, 12.895], [2.795, 9.27, 13.758]]}, "run_times": ["melt and quench of 2 cells with the learned potential PET-MAD, 64 runs (166 atoms): 2,154 to 5,784 s each on 4 vCPUs (AMD EPYC, Intel Xeon).", "r²SCAN relaxation, 128 runs (166 atoms): 105 to 1,331 s each on 16 vCPUs (AMD EPYC, Intel Xeon).", "HSE06 single point, 4 runs (166 atoms): 448 to 877 s each on 16 vCPUs (AMD EPYC, Intel Xeon)."]}